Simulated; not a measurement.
{"formula": "AsI3", "space_group": "R-3", "property": "relaxed structure and ground state", "method": {"name": "MS2", "program": "VASP 6.6.1", "in_general": "The crystal is relaxed with density functional theory in VASP, a plane-wave PAW code, using MS2, a meta-GGA functional, with spin. DFT starts from a learned potential's guess (PET-MAD or PET-OMat) where that lies near the starting structure, and from the starting structure too where the guess goes far. A few collinear magnetic orders are tried wherever a moment survives, and the relaxation keeps the starting symmetry unless such an order lowers it. All this is at 0 K, for perfectly ordered crystals, without zero-point energy, spin–orbit coupling, a Hubbard U or long-range dispersion forces. VASP gives the energies, forces and stresses, and our own optimiser moves the atoms and the cell, with the stress corrected for the finite cutoff. In our tests, runs on one structure settled in states up to 0.17 eV per atom apart, and volumes were up to 8% too small.", "caveats": ["Spin–orbit coupling, which is left out, may narrow this gap. In our tests on 207 iodides, pooled over methods from PBE and r²SCAN to hybrids and G₀W₀, it took 0.2 eV off the gap in the median, and up to 0.5."]}, "values": {"volume_Å3_per_atom": 41.65, "density_g_per_cm3": 4.54, "formation_energy_eV_per_atom": -0.165, "band_gap_eV": 2.47, "least_direct_gap_eV": 2.55, "magnetic_order": "none"}, "structure": {"cell": {"a": 7.324, "c": 21.519}, "sites": [["As", "6c", 0, 0, 0.1856], ["I", "18f", 0.0095, 0.3169, 0.753]], "relaxed_in": "MS2", "starting_structure": "a measured one from the Crystallography Open Database", "before_relaxation": {"space_group": "R-3", "cell": {"a": 7.208, "c": 21.436}, "sites": [["As", "6c", 0, 0, 0.1985], ["I", "18f", 0, 0.3182, 0.7489]]}}, "measured": ["Measured at an unlisted temperature: a = 7.208 Å and c = 21.436 Å (Trotter, Zeitschrift für Kristallographie 121, 81, 1965; COD 9008097). The relaxed volume is 3.6% larger. In the measured cell, the relaxed fractional coordinates put every atom within 0.28 Å of its measured place."], "notes_on_the_results": {"notes": ["Relaxed AsI₃: space group R-3, 8 atoms in the primitive cell, 41.65 Å³ per atom, 4.54 g/cm³", "Neighbours: As has 3 I at 2.64 Å [AsI₃ trigonal pyramid]. I has 1 As at 2.64 Å.", "The strongest bonds, judged by their lengths, form separate AsI₃ groups, and the shortest contact between those is As–I at 3.27 Å.", "Formation energy: −0.165 eV per atom, from grey As (space group R-3m) and solid I₂ (space group Cmce).", "Magnetism: no moments survive from a start with parallel spins.", "Band gap (MS2): 2.47 eV, indirect, from a point near k = (0.19, −0.14, 1.33) to a point near k = (0, 0, 0.25). The least direct gap is 2.55 eV, at a point near k = (0, 0, 1). Spin–orbit coupling, which is left out, may narrow this gap. In our tests on 207 iodides, pooled over methods from PBE and r²SCAN to hybrids and G₀W₀, it took 0.2 eV off the gap in the median, and up to 0.5. Here k is in the reciprocal axes of the conventional cell."]}, "run_times": {"this_calculation": ["VASP, MS2 single point (8 atoms, 16 k-points, spin-polarised, light settings): 91 s on 4 vCPUs (AMD EPYC).", "The learned potential PET-OMat, finite-difference Hessian to precondition DFT's relaxation, 2 runs (8 atoms): 10 to 12 s each on 4 vCPUs (AMD EPYC).", "VASP, MS2 relaxation, 2 runs (8 atoms): 4.4 min (4×4×4 k-mesh, 3 steps) and 4.5 min (16 k-points, 6 steps) on 16 vCPUs (AMD EPYC).", "VASP, MS2 single point with band energies (8 atoms, 32 k-points, bands at 101 k-points): 4.8 min on 16 vCPUs (AMD EPYC).", "Together these used 3.8 vCPU-hours."]}}